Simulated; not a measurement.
{"material": "P4₂/mnm CoGa₃(100) on Pm-3m ScPt(110)", "family": "joints between two conductors", "design": {"substrate": "ScPt", "film": "CoGa3", "fit": 1}, "method": "One abrupt interface between two stoichiometric slabs in vacuum, at 0 K, with the film strained to the substrate. Indices are on the axes of each space group's standard setting. Each crystal was relaxed beforehand in r²SCAN+rVV10 in VASP. The learned potential PET-MAD ranked its faces and endings, and with D3 chose the arrangement, and but for magnetic metals and some other magnets set the film's thinning and inner displacements and each slab's far face, which DFT holds as they are. r²SCAN+rVV10 in our DFT code (PAW, 480 eV, dipole correction) relaxed up to 6 Å on each side of the interface, and the same atoms of each slab alone, for up to three pairs of endings. The values are those of the pair with the highest work of separation less the cost of its two cuts, which is the potential's less what the bare slabs gain in DFT.", "check_against_measurements": {"summary": "The works were compared with published values for 30 pairs. The 6 pairs of solid elements, whose values rest on estimated surface energies, were 0.27 J/m² off (root mean square), but the 24 of a metal on a carbide, nitride or boride, mostly measured as liquid drops and then raised by 28% (the median by which the solid metals' calculated surface energies exceed their liquids' measured surface tensions), were 1.3 J/m² too high on average, and their differences hardly beat predicting none (1.15 against 1.26 J/m²). The work functions of 41 faces, nearly all of elements, were 0.31 eV off, and 0.11 eV too low on average. Works between other compounds, and the distance, are unchecked. About a fifth of the library was added after this comparison: most of its magnets, ordered alloys and semimetals, every crystal of over 24 atoms, and those with Pr, Nd or a noble gas.", "properties": {"work of separation": {"bar": "missed, with an error in a change of 1.18 J/m², against a bar of 0.45 and 1.44 for predicting no change", "least_change_taken_as_resolved": "1.45 J/m²"}, "contact potential": {"bar": "missed, with an error in a change of 0.41 eV, against a bar of 0.30 and 0.82 for predicting no change", "least_change_taken_as_resolved": "0.45 eV"}}}, "warnings": ["Nothing tests how far the two crystals would react in time, or whether this interface could be grown. Other faces, endings or oxygen contents can give very different values."], "caution": "Some of these results are doubtful; see the notes after them.", "substrate": {"formula": "ScPt", "space_group": "Pm-3m", "lattice_lengths_A": [3.282, 3.282, 3.282], "face": "(110)", "cells_in_the_ending": 1, "outer_planes_before_relaxing": "ScPt, ScPt at 2.3 Å", "on_the_relaxed_bare_face": "each element's outermost atom lies at a depth of 0.0 Å for Sc and 0.2 Å for Pt", "bare_work_function_eV": 3.69}, "film": {"formula": "CoGa3", "space_group": "P4_2/mnm", "lattice_lengths_A": [6.161, 6.161, 6.355], "face": "(100)", "cells_in_the_ending": 1, "outer_planes_before_relaxing": "Ga₂, CoGa₂ at 0.9 Å, CoGa₂ at 2.1 Å", "on_the_relaxed_bare_face": "each element's outermost atom lies at a depth of 0.0 Å for Ga and 1.4 Å for Co", "note": "The lattice lengths are the unstrained crystal's, and the bare levels the strained film's.", "bare_work_function_eV": 4.59}, "fit": "3 cells of CoGa₃(100) on 8 of ScPt(110), with [001] along [001], in 121.9 Å² and 176 atoms; the film is strained by +3.3% and +0.4% in the plane and −1.2% along its normal", "values": {"work_of_separation_J_per_m2": 2.44, "shortest_distance_across_A": 2.51, "contact_potential_eV": 0.9}, "standard_errors": {"work_of_separation_J_per_m2": 0.04, "contact_potential_eV": 0.19, "shortest_distance_across_A": 0.09}, "definitions": {"work_of_separation_J_per_m2": "The energy to part the interface into two relaxed slabs, with the film still strained.", "shortest_distance_across_A": "The shortest distance between an atom of the substrate and one of the film.", "contact_potential_eV": "The film's work function less the substrate's, on the bare faces that join.", "standard_errors": "Rough allowances for tied endings, a field in a slab, charge in r²SCAN's bands or a semimetal's gap on the k-mesh. They aren't statistical, and leave out the method's own error."}, "search": ["the learned potential PET-MAD, with D3's dispersion, relaxed 30 placings of 3 pairs of endings, and has a work of separation of 2.52 J/m² for this one", "ScPt ends, before relaxing and in one cell of its face, in ScPt, ScPt at 2.3 Å", "CoGa₃ ends, before relaxing and in one cell of its face, in Ga₂, CoGa₂ at 0.9 Å, CoGa₂ at 2.1 Å"], "other_endings": ["in the same DFT with CoGa₃ ending in CoGa₂, CoGa₂ at 1.2 Å, Ga₂ at 2.1 Å, which ranks 0.10 J/m² behind: contact potential +0.52 eV and work of separation 2.36 J/m², with a bare work function of 4.20 eV for CoGa₃ and Co–Sc nearest across (its joined cell's furthest atom, of Ga, moved 0.66 Å)", "in the same DFT with CoGa₃ ending in Ga, CoGa₂ at 0.9 Å, CoGa₂ at 2.1 Å (the cut goes through a plane of Ga₂, and leaves it partly filled, with Ga), which ranks 0.16 J/m² behind: contact potential +0.85 eV and work of separation 2.35 J/m², with a bare work function of 4.53 eV for CoGa₃ and Ga–Pt nearest across (its joined cell's furthest atom, of Ga, moved 2.77 Å; less sure, for a rearranged joined cell and a rearranged bare slab)", "another pair of endings ties with the first, in this ranking or in the potential's alone, so its values could have come first"], "bonding": "shortest distance across 2.51 Å (Ga–Pt, the film's atom first); contacts within 1.17 times their covalent radii and 0.7 Å of both atoms' shortest: Ga–Pt 9.8 per nm² at 2.51–2.70 Å, Co–Sc 3.3 per nm² at 2.62–3.44 Å, Ga–Sc 19.7 per nm² at 2.76–3.15 Å", "structure": {"cell_A": [[6.564, 0.0, 0.0], [0.0, 18.566, 0.0], [0.0, 0.0, 35.84]], "symbols": "Sc Pt Sc Pt Sc Pt Sc Pt Sc Pt Sc Pt Sc Pt Sc Pt Sc Pt Sc Pt Sc Pt Sc Pt Sc Pt Sc Pt Sc Pt Sc Pt Sc Pt Sc Pt Sc Pt Sc Pt Sc Pt Sc Pt Sc Pt Sc Pt Sc Pt Sc Pt Sc Pt Sc Pt Sc Pt Sc Pt Sc Pt Sc Pt Sc Pt Sc Pt Sc Pt Sc Pt Sc Pt Sc Pt Sc Pt Sc Pt Ga Ga Co Co Ga Ga Ga Ga Ga Ga Co Co Ga Ga Ga Ga Ga Ga Co Co Ga Ga Ga Ga Ga Ga Co Co Ga Ga Ga Ga Ga Ga Co Co Ga Ga Ga Ga Ga Ga Co Co Ga Ga Ga Ga Ga Ga Co Co Ga Ga Ga Ga Ga Ga Co Co Ga Ga Ga Ga Ga Ga Co Co Ga Ga Ga Ga Ga Ga Co Co Ga Ga Ga Ga Ga Ga Co Co Ga Ga Ga Ga Ga Ga Co Co Ga Ga Ga Ga", "substrate_atoms": 80, "positions_from_the_learned_potential_A": [[0.0, 18.56, 6.9], [1.64, 2.31, 7.16], [6.56, 2.31, 9.25], [1.64, 18.56, 9.2], [0.0, 0.0, 11.54], [1.64, 2.32, 11.54], [0.0, 2.34, 13.8], [1.64, 0.02, 13.9], [6.56, 18.56, 16.29], [1.6, 2.25, 15.92], [0.0, 4.63, 6.9], [1.64, 6.95, 7.16], [6.56, 6.95, 9.25], [1.64, 4.63, 9.2], [0.0, 4.64, 11.54], [1.64, 6.96, 11.54], [0.0, 7.02, 13.78], [1.63, 4.68, 13.87], [0.0, 4.86, 16.12], [1.72, 7.02, 15.98], [0.0, 9.27, 6.9], [1.64, 11.59, 7.16], [6.56, 11.59, 9.25], [1.64, 9.27, 9.2], [0.0, 9.28, 11.54], [1.64, 11.6, 11.54], [6.56, 11.51, 13.84], [1.74, 9.26, 13.97], [0.0, 9.18, 16.15], [1.71, 11.51, 15.97], [0.0, 13.92, 6.9], [1.64, 16.23, 7.16], [6.56, 16.24, 9.25], [1.64, 13.91, 9.2], [0.0, 13.92, 11.54], [1.64, 16.25, 11.54], [0.0, 16.24, 13.81], [1.56, 13.86, 13.86], [6.56, 13.74, 16.3], [1.72, 16.31, 15.87], [3.29, 18.56, 6.9], [4.92, 2.31, 7.16], [3.28, 2.31, 9.25], [4.92, 18.56, 9.2], [3.28, 0.0, 11.54], [4.92, 2.32, 11.54], [3.28, 2.35, 13.84], [4.92, 0.02, 13.9], [3.28, 0.11, 16.23], [4.96, 2.25, 15.91], [3.29, 4.63, 6.9], [4.92, 6.95, 7.16], [3.28, 6.95, 9.25], [4.92, 4.63, 9.2], [3.28, 4.64, 11.54], [4.92, 6.96, 11.54], [3.28, 6.95, 13.82], [4.93, 4.68, 13.87], [3.28, 4.63, 16.25], [4.86, 7.02, 15.99], [3.29, 9.27, 6.9], [4.92, 11.59, 7.16], [3.28, 11.59, 9.25], [4.92, 9.27, 9.2], [3.28, 9.28, 11.54], [4.92, 11.6, 11.54], [3.28, 11.57, 13.79], [4.82, 9.26, 13.97], [3.29, 9.19, 16.57], [4.86, 11.52, 15.97], [3.29, 13.92, 6.9], [4.92, 16.23, 7.16], [3.28, 16.24, 9.25], [4.92, 13.91, 9.2], [3.28, 13.92, 11.54], [4.92, 16.25, 11.54], [3.28, 16.25, 13.73], [5.0, 13.86, 13.86], [3.28, 13.89, 15.99], [4.85, 16.29, 15.86], [1.64, 1.34, 28.94], [4.94, 1.34, 28.93], [0.01, 5.88, 28.87], [3.29, 2.54, 27.78], [4.85, 4.37, 28.21], [1.74, 4.38, 28.2], [3.29, 0.38, 26.86], [0.01, 0.36, 26.8], [1.68, 2.63, 25.97], [4.89, 2.63, 25.97], [3.28, 4.48, 25.93], [0.0, 1.42, 24.77], [5.0, 5.63, 24.78], [1.59, 5.65, 24.76], [0.01, 3.53, 23.84], [3.29, 3.53, 23.85], [1.56, 1.4, 22.95], [4.99, 1.38, 22.97], [0.0, 5.66, 22.82], [3.29, 2.56, 21.82], [4.81, 4.53, 21.7], [1.77, 4.54, 21.69], [3.28, 0.39, 20.99], [0.0, 0.4, 20.82], [1.73, 2.4, 20.13], [4.84, 2.4, 20.13], [3.28, 4.46, 19.69], [0.01, 1.54, 18.78], [4.81, 6.08, 18.38], [1.76, 6.08, 18.38], [1.39, 3.52, 18.07], [5.19, 3.52, 18.07], [1.64, 7.53, 28.94], [4.94, 7.53, 28.93], [0.01, 12.07, 28.87], [3.29, 8.73, 27.78], [4.85, 10.56, 28.21], [1.74, 10.57, 28.2], [3.29, 6.57, 26.86], [0.01, 6.55, 26.8], [1.68, 8.82, 25.97], [4.89, 8.82, 25.97], [3.28, 10.66, 25.93], [0.0, 7.6, 24.77], [5.0, 11.82, 24.78], [1.59, 11.84, 24.76], [0.01, 9.72, 23.84], [3.29, 9.72, 23.85], [1.56, 7.56, 22.88], [4.99, 7.55, 22.9], [0.0, 11.81, 22.84], [3.29, 8.71, 21.76], [4.83, 10.64, 21.69], [1.75, 10.64, 21.69], [3.29, 6.53, 20.77], [6.56, 6.59, 20.64], [1.86, 8.58, 19.86], [4.7, 8.58, 19.85], [3.28, 10.72, 19.79], [0.0, 7.8, 18.61], [4.55, 12.79, 18.33], [2.01, 12.77, 18.33], [1.26, 10.39, 18.34], [5.31, 10.41, 18.35], [1.64, 13.72, 28.94], [4.94, 13.72, 28.93], [0.01, 18.26, 28.87], [3.29, 14.91, 27.78], [4.85, 16.74, 28.21], [1.74, 16.76, 28.2], [3.29, 12.76, 26.86], [0.01, 12.74, 26.8], [1.68, 15.01, 25.97], [4.89, 15.01, 25.97], [3.28, 16.85, 25.93], [0.0, 13.79, 24.77], [5.0, 18.01, 24.78], [1.59, 18.03, 24.76], [0.01, 15.91, 23.84], [3.29, 15.91, 23.85], [1.54, 13.74, 22.87], [5.02, 13.73, 22.89], [0.0, 18.04, 22.93], [3.29, 14.93, 21.79], [4.85, 16.89, 21.81], [1.72, 16.89, 21.81], [3.29, 12.81, 20.85], [0.0, 12.57, 20.65], [1.73, 15.04, 19.94], [4.85, 15.05, 19.95], [3.29, 16.94, 19.99], [0.0, 13.96, 18.88], [5.02, 18.15, 18.73], [1.55, 18.14, 18.73], [0.0, 16.07, 17.89], [3.29, 16.1, 17.85]], "relaxed_positions_A": [[0.0, 18.56, 6.9], [1.64, 2.31, 7.16], [6.56, 2.31, 9.25], [1.64, 18.56, 9.2], [0.0, 0.0, 11.54], [1.64, 2.32, 11.54], [0.0, 2.37, 13.8], [1.63, 0.03, 13.88], [6.56, 18.54, 16.28], [1.58, 2.23, 15.95], [0.0, 4.63, 6.9], [1.64, 6.95, 7.16], [6.56, 6.95, 9.25], [1.64, 4.63, 9.2], [0.0, 4.64, 11.54], [1.64, 6.96, 11.54], [-0.0, 7.0, 13.79], [1.64, 4.69, 13.87], [0.0, 4.87, 16.1], [1.71, 7.06, 16.04], [0.0, 9.27, 6.9], [1.64, 11.59, 7.16], [6.56, 11.59, 9.25], [1.64, 9.27, 9.2], [0.0, 9.28, 11.54], [1.64, 11.6, 11.54], [6.56, 11.53, 13.82], [1.71, 9.25, 13.94], [-0.0, 9.2, 16.13], [1.68, 11.52, 15.99], [0.0, 13.92, 6.9], [1.64, 16.23, 7.16], [6.56, 16.24, 9.25], [1.64, 13.91, 9.2], [0.0, 13.92, 11.54], [1.64, 16.25, 11.54], [0.0, 16.23, 13.82], [1.56, 13.86, 13.87], [6.56, 13.77, 16.29], [1.76, 16.35, 15.91], [3.29, 18.56, 6.9], [4.92, 2.31, 7.16], [3.28, 2.31, 9.25], [4.92, 18.56, 9.2], [3.28, 0.0, 11.54], [4.92, 2.32, 11.54], [3.28, 2.36, 13.84], [4.94, 0.03, 13.88], [3.28, 0.12, 16.22], [4.98, 2.23, 15.95], [3.29, 4.63, 6.9], [4.92, 6.95, 7.16], [3.28, 6.95, 9.25], [4.92, 4.63, 9.2], [3.28, 4.64, 11.54], [4.92, 6.96, 11.54], [3.28, 6.96, 13.83], [4.92, 4.69, 13.87], [3.28, 4.63, 16.26], [4.85, 7.06, 16.04], [3.29, 9.27, 6.9], [4.92, 11.59, 7.16], [3.28, 11.59, 9.25], [4.92, 9.27, 9.2], [3.28, 9.28, 11.54], [4.92, 11.6, 11.54], [3.28, 11.57, 13.81], [4.85, 9.26, 13.94], [3.28, 9.24, 16.53], [4.88, 11.52, 15.99], [3.29, 13.92, 6.9], [4.92, 16.23, 7.16], [3.28, 16.24, 9.25], [4.92, 13.91, 9.2], [3.28, 13.92, 11.54], [4.92, 16.25, 11.54], [3.28, 16.25, 13.73], [5.0, 13.86, 13.87], [3.28, 13.9, 15.99], [4.81, 16.34, 15.91], [1.64, 1.31, 28.98], [4.94, 1.31, 28.98], [0.01, 5.85, 28.91], [3.29, 2.51, 27.82], [4.85, 4.34, 28.25], [1.74, 4.35, 28.25], [3.29, 0.35, 26.91], [0.01, 0.33, 26.85], [1.68, 2.6, 26.02], [4.89, 2.6, 26.01], [3.28, 4.45, 25.98], [0.0, 1.39, 24.81], [5.0, 5.6, 24.83], [1.59, 5.62, 24.81], [0.0, 3.5, 23.89], [3.29, 3.5, 23.89], [1.56, 1.38, 22.98], [5.0, 1.37, 22.99], [0.0, 5.62, 22.83], [3.29, 2.55, 21.85], [4.79, 4.53, 21.73], [1.78, 4.54, 21.73], [3.29, 0.39, 21.01], [0.0, 0.35, 20.82], [1.71, 2.4, 20.16], [4.86, 2.4, 20.16], [3.28, 4.45, 19.69], [0.0, 1.52, 18.8], [4.8, 6.09, 18.4], [1.77, 6.09, 18.4], [1.36, 3.53, 18.09], [5.21, 3.53, 18.09], [1.64, 7.5, 28.98], [4.94, 7.5, 28.98], [0.01, 12.04, 28.91], [3.29, 8.7, 27.82], [4.85, 10.53, 28.25], [1.74, 10.54, 28.25], [3.29, 6.54, 26.91], [0.01, 6.52, 26.85], [1.68, 8.79, 26.02], [4.89, 8.79, 26.01], [3.28, 10.63, 25.98], [0.0, 7.58, 24.81], [5.0, 11.79, 24.83], [1.59, 11.81, 24.81], [0.0, 9.69, 23.89], [3.29, 9.69, 23.89], [1.56, 7.53, 22.91], [5.0, 7.52, 22.92], [0.0, 11.78, 22.86], [3.29, 8.7, 21.8], [4.8, 10.64, 21.73], [1.77, 10.65, 21.73], [3.29, 6.53, 20.8], [6.56, 6.59, 20.64], [1.86, 8.59, 19.89], [4.7, 8.59, 19.89], [3.28, 10.72, 19.8], [0.0, 7.82, 18.63], [4.57, 12.8, 18.35], [2.0, 12.79, 18.35], [1.25, 10.38, 18.35], [5.31, 10.39, 18.35], [1.64, 13.69, 28.98], [4.94, 13.69, 28.98], [0.01, 18.23, 28.91], [3.29, 14.89, 27.82], [4.85, 16.72, 28.25], [1.74, 16.73, 28.25], [3.29, 12.73, 26.91], [0.01, 12.71, 26.85], [1.68, 14.98, 26.02], [4.89, 14.98, 26.01], [3.28, 16.82, 25.98], [0.0, 13.76, 24.81], [5.0, 17.98, 24.83], [1.59, 18.0, 24.81], [0.0, 15.88, 23.89], [3.29, 15.88, 23.89], [1.53, 13.72, 22.9], [5.03, 13.72, 22.91], [0.0, 18.0, 22.96], [3.29, 14.92, 21.84], [4.82, 16.9, 21.87], [1.75, 16.9, 21.87], [3.29, 12.81, 20.87], [0.0, 12.55, 20.63], [1.7, 15.06, 19.99], [4.87, 15.06, 19.99], [3.28, 16.92, 20.02], [0.0, 14.01, 18.9], [4.99, 18.15, 18.7], [1.58, 18.15, 18.7], [0.0, 16.08, 17.88], [3.29, 16.02, 17.9]], "largest_force_eV_per_A": 0.018}, "notes_on_the_results": {"warnings": ["The joined cell has rearranged, moving an atom of Ga in CoGa₃ by 2.2 Å, and another search could end elsewhere."]}, "run_times": ["structure search with the learned potential PET-MAD and D3 (176 atoms): 312 s on 16 vCPUs (Intel Xeon).", "r²SCAN+rVV10 relaxation of a slab in our DFT code, 7 runs (80 to 176 atoms): 189 to 1,236 s each on 16 vCPUs (Intel Xeon).", "r²SCAN+rVV10 single point of a slab in our DFT code, 3 runs (176 atoms): 244 to 368 s each on 60 vCPUs (AMD EPYC, Intel Xeon).", "r²SCAN+rVV10 single point of a slab in our DFT code, 4 runs (80 to 96 atoms): 55 to 185 s each on 16 vCPUs (Intel Xeon)."]}